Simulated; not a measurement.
{"formula": "Ta3NbGe2C2", "space_group": "P3m1", "property": "plasma frequency and Fermi velocity", "method": {"name": "r²SCAN", "program": "The DFT code and BoltzTraP2 26.3.1", "known_error": "In our tests on 28 metals, its plasma frequencies missed the measured ones by 13% in the median and were mostly too high, most of all in the magnets Fe and FeSn, at 1.7 and 2.6 times the measured."}, "notes": ["BoltzTraP2 interpolated the bands from 1541 irreducible k-points. The sums over the Fermi surface are at 300 K, without spin–orbit coupling. The plasma frequency is Drude's, unscreened. All electrons are taken to have one mean free path λ, which isn't calculated. Correlations that make electrons heavier are left out."], "structure": {"cell": {"a": 3.258, "c": 12.349}, "sites": [["Ta", "1a", 0, 0, 0], ["Ta", "1a", 0, 0, 0.3119], ["Ta", "1b", "1/3", "2/3", 0.4986], ["Nb", "1b", "1/3", "2/3", 0.8124], ["Ge", "1a", 0, 0, 0.6555], ["Ge", "1b", "1/3", "2/3", 0.156], ["C", "1c", "2/3", "1/3", 0.4052], ["C", "1c", "2/3", "1/3", 0.908]], "relaxed_in": "r²SCAN", "starting_structure": "a calculated one, made by putting other elements into a structure from the Materials Project or the Crystallography Open Database and relaxing it with the learned potential PET-OMat"}, "values": {"plasma_frequency_eV": 4.58, "rms_fermi_velocity_1e5_m_per_s": 6.22, "resistivity_times_mean_free_path_1e-16_ohm_m2": 15.5, "lowest_plasma_frequency_eV": 4.52, "highest_plasma_frequency_eV": 4.69, "resistivity_times_mean_free_path_along_best_axis_1e-16_ohm_m2": 14.7, "resistivity_times_mean_free_path_along_worst_axis_1e-16_ohm_m2": 16.0}, "ground_state": {"method": "r²SCAN", "program": "dft", "energy_above_hull_meV_per_atom": 18, "magnetic_order": "none"}, "notes_on_the_results": {"notes": ["The plasma frequency is 4.52 eV in the ab plane and 4.69 along c, with a root mean square of 4.58. On their own k-mesh, these sums have 0.29 states per eV and atom at the Fermi level.", "The resistivity times λ is 16.0 × 10⁻¹⁶ Ω m² in the ab plane and 14.7 along c, with a harmonic mean of 15.5."]}, "run_times": {"this_property": ["r²SCAN single point with band energies (8 atoms, 576 k-points, bands at 88 k-points): 25 s on 4 vCPUs (AMD EPYC).", "r²SCAN single point with band energies, 6 runs (8 atoms, 576 k-points): from 10 s (bands at 553 k-points) to 23 s (bands at 1,541 k-points) on 16 vCPUs (AMD EPYC), summing to 94 s.", "BoltzTraP2, band interpolation and Boltzmann transport, 4 runs (8 atoms, 5 bands): from 9 s (88 irreducible k-points) to 21 s (1,541 irreducible k-points) on 4 vCPUs (AMD EPYC), summing to 50 s.", "Together these used 30 vCPU-minutes."]}}